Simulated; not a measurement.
{"material": "HfRh on AlN(0001)", "family": "contacts to nitride semiconductors", "design": {"semiconductor": "AlN", "face": "(0001)", "contact": "HfRh"}, "name": "HfRh on AlN(0001)", "semiconductor": "AlN", "semiconductor_face": "(0001)", "contact": "HfRh", "contact_structure": "relaxed from COD 1522742", "contact_space_group": "Pm-3m", "spin": "none, so any magnetic order is left out", "terminating_element": null, "segregated_element": null, "method": "Periodic cells of alternating semiconductor and contact, each with two interfaces and its own orientation of the contact, which takes the strain. The learned potential PET-MAD chose each cell's endings and arrangement. Our DFT code then relaxed all but the semiconductor's middle in r²SCAN (PAW, 480 eV). A barrier joins r²SCAN's Fermi level to the bulk's HSE06 band edges through the electrostatic potential in that middle, with spin–orbit coupling in the valence edge. It is the named face's, and the interface energy is the mean of that face's and the opposite one's. The interface energy is against the bulk semiconductor and the strained contact, whose strain energy is the learned potential's, at the chemical potentials given, which are in the middle of any range that is left free, and against the pure element for any added atoms. That with no reservoir has each cell at the potentials that favour it least, of those that the two crystals allow. A relaxation has settled once its forces are under 0.12 eV/Å and the next step promises under 0.03 eV, or once they are under 0.35 eV/Å and two steps have gained under 0.03 eV.", "check_against_measurements": {"summary": "This method failed its comparison with measurements on such contacts. Against published electron barriers of 13 contacts on GaN and AlN, it was 1.16 eV off (root mean square), though studies of n-type and p-type layers differ by more than that among themselves. Within one study, the difference between two contacts was 1.00 eV off, which is worse than the 0.42 eV of predicting none. AlGaN₂, BN, most compounds and interface energies are unchecked. That comparison came before the search was made to favour stoichiometric faces, and a rerun of most of its cases was still worse than predicting none. The calculated gaps of GaN and AlN are 3.15 and 5.61 eV, against a measured 3.43 (Liu et al., MRS Proceedings) and 6.02 (Physical Review B 82, 075208, 2010). So these values are this method's, and aren't known to be a real contact's.", "properties": {}}, "notes": ["on this polar face the barrier is rough, as the potential's slope in the semiconductor's middle is followed in a straight line to the face", "every interface is clean and at 0 K; the search lets the outer 3 to 4 Å of each crystal mix, which for a reactive metal can take up most or all of the contact, as that may be only 11 Å thick", "the search is short and can miss the lowest arrangement, and the barriers have no image lowering or band bending", "the k-mesh is shifted to leave out the zone's centre, so states at a band's very edge aren't sampled; a negative barrier means that the Fermi level lies in the band, and its size is rough", "VASP supplied the band edges' small steps from the k-mesh to the true extrema, and the spin–orbit shift", "in choosing the cells, any more or less N than a stoichiometric face has was priced at whichever end of the semiconductor's range of chemical potentials favours it least", "the search could add or remove outer atoms, so the element that meets the contact needn't be the one that usually ends this face"], "electron_barrier_eV": 2.56, "hole_barrier_eV": 3.05, "hse06_band_gap_eV": 5.61, "interface_energy_J_per_m2": 1.71, "interface_energy_with_no_reservoir_J_per_m2": 1.87, "values_are": "means over the cells", "cells_without_a_result": 0, "barrier_standard_error_eV": 0.16, "barrier_standard_error_is": "from the 0.27 eV by which such a contact's cells usually scatter", "chemical_potentials_against_the_elements_eV": {"Al": -1.63, "N": -1.63, "Hf": -0.87, "Rh": -0.87}, "cells": [{"contact_face": "(110)", "contact_strains_percent": [4.4, -6.5], "area_angstrom2": 58.5, "formula": "Al63Hf23N63Rh24", "electron_barrier_eV": 2.5, "hole_barrier_eV": 3.11, "interface_energy_J_per_m2": 1.41, "rough_electron_barrier_at_the_opposite_face_eV": 2.11, "k_mesh": [6, 4, 1], "largest_force_eV_per_angstrom": 0.041, "relaxation_settled": true, "thickest_mixed_layer_angstrom": 0.0, "contact_atoms": 47, "contact_atoms_over_3.6_angstrom_from_the_semiconductors": 32, "structure_from_the_learned_potential": {"lattice_angstrom": [[0.0, 5.38, 0.0], [-10.871, -2.69, 0.0], [-1.742, -0.775, 36.738]], "species": ["Hf", "Rh", "Rh", "Hf", "Hf", "Rh", "Hf", "Rh", "Rh", "Rh", "Rh", "Rh", "Hf", "Hf", "Hf", "Hf", "N", "N", "N", "N", "N", "N", "N", "Al", "Al", "Al", "Al", "Al", "Al", "Al", "N", "N", "N", "N", "N", "N", "N", "Al", "Al", "Al", "Al", "Al", "Al", "Al", "N", "N", "N", "N", "N", "N", "N", "Al", "Al", "Al", "Al", "Al", "Al", "Al", "N", "N", "N", "N", "N", "N", "N", "Al", "Al", "Al", "Al", "Al", "Al", "Al", "N", "N", "N", "N", "N", "N", "N", "Al", "Al", "Al", "Al", "Al", "Al", "Al", "N", "N", "N", "N", "N", "N", "N", "Al", "Al", "Al", "Al", "Al", "Al", "Al", "N", "N", "N", "N", "N", "N", "N", "Al", "Al", "Al", "Al", "Al", "Al", "Al", "N", "N", "N", "N", "N", "N", "N", "Al", "Al", "Al", "Al", "Al", "Al", "Al", "N", "N", "N", "N", "N", "N", "N", "Al", "Al", "Al", "Al", "Al", "Al", "Al", "Rh", "Rh", "Rh", "Hf", "Hf", "Hf", "Rh", "Hf", "Hf", "Hf", "Hf", "Rh", "Rh", "Rh", "Rh", "Hf", "Rh", "Hf", "Rh", "Hf", "Rh", "Hf", "Rh", "Hf", "Rh", "Hf", "Rh", "Hf", "Rh", "Hf", "Rh"], "cartesian_positions_angstrom": [[-10.102, 1.445, -14.791], [-7.35, 0.774, -14.74], [-1.967, 4.402, -14.768], [-7.247, 3.421, -14.733], [-1.838, 1.741, -14.683], [-9.898, -1.231, -14.748], [-4.569, -0.144, -14.658], [-4.57, 2.543, -14.582], [-6.0, -0.92, -12.66], [-3.184, 0.775, -12.649], [-0.705, 2.727, -12.63], [-8.463, 2.635, -12.594], [-8.906, -0.048, -12.304], [-0.258, 0.069, -12.267], [-5.876, 1.704, -12.162], [-3.21, 3.537, -12.004], [-1.629, 2.71, -10.372], [-3.122, -0.145, -10.367], [-6.203, 0.106, -10.324], [-4.682, 2.657, -10.321], [-7.692, 2.689, -10.303], [-9.265, 0.009, -10.24], [-0.035, 0.009, -10.215], [-3.133, 1.67, -9.736], [-0.015, 1.845, -9.72], [-9.274, 1.83, -9.7], [-4.736, -0.897, -9.686], [-7.703, -0.897, -9.671], [-1.559, 4.457, -9.615], [-6.224, 1.814, -9.508], [-3.108, 1.763, -7.837], [-0.011, 1.812, -7.826], [-4.67, -0.906, -7.801], [-9.307, 1.812, -7.804], [-7.747, -0.896, -7.786], [-1.562, 4.472, -7.766], [-6.208, 1.795, -7.692], [-9.319, 0.012, -7.198], [-10.867, -2.677, -7.191], [-1.56, 2.672, -7.175], [-3.116, -0.011, -7.166], [-4.634, 2.687, -7.155], [-7.78, 2.703, -7.135], [-6.21, -0.017, -7.131], [-9.319, 0.001, -5.301], [-6.21, -0.006, -5.263], [-7.77, 2.693, -5.264], [-3.111, -0.002, -5.287], [-4.646, 2.689, -5.279], [-0.001, 0.003, -5.299], [-1.557, 2.683, -5.292], [0.001, 1.793, -4.679], [-7.772, -0.893, -4.666], [-9.324, 1.792, -4.674], [-4.657, -0.9, -4.662], [-6.21, 1.795, -4.671], [-1.552, 4.482, -4.681], [-3.102, 1.789, -4.665], [0.0, 1.793, -2.781], [-7.765, -0.897, -2.781], [-9.318, 1.793, -2.781], [-4.659, -0.897, -2.781], [-6.212, 1.793, -2.781], [-1.553, 4.483, -2.781], [-3.106, 1.793, -2.781], [-9.318, 0.0, -2.193], [-6.212, 0.0, -2.193], [-7.765, 2.69, -2.193], [-3.106, 0.0, -2.193], [-4.659, 2.69, -2.193], [0.0, 0.0, -2.193], [-1.553, 2.69, -2.193], [-9.318, 0.0, -0.294], [-6.212, 0.0, -0.294], [-7.765, 2.69, -0.294], [-3.106, 0.0, -0.294], [-4.659, 2.69, -0.294], [0.0, 0.0, -0.294], [-1.553, 2.69, -0.294], [0.0, 1.793, 0.294], [-7.765, -0.897, 0.294], [-9.318, 1.793, 0.294], [-4.659, -0.897, 0.294], [-6.212, 1.793, 0.294], [-1.553, 4.483, 0.294], [-3.106, 1.793, 0.294], [0.0, 1.793, 2.193], [-7.765, -0.897, 2.193], [-9.318, 1.793, 2.193], [-4.659, -0.897, 2.193], [-6.212, 1.793, 2.193], [-1.553, 4.483, 2.193], [-3.106, 1.793, 2.193], [-9.318, 0.0, 2.781], [-6.212, 0.0, 2.781], [-7.765, 2.69, 2.781], [-3.106, 0.0, 2.781], [-4.659, 2.69, 2.781], [0.0, 0.0, 2.781], [-1.553, 2.69, 2.781], [-9.315, 0.001, 4.702], [-6.223, 0.004, 4.689], [-7.766, 2.696, 4.69], [-3.102, -0.002, 4.692], [-4.666, 2.686, 4.699], [0.005, 0.001, 4.692], [-1.545, 2.686, 4.674], [-0.0, 1.794, 5.268], [-7.767, -0.899, 5.282], [-9.311, 1.797, 5.271], [-4.67, -0.889, 5.242], [-6.23, 1.792, 5.269], [-1.542, 4.471, 5.25], [-3.094, 1.8, 5.244], [-4.675, -0.882, 7.148], [-3.081, 1.806, 7.154], [-1.535, 4.459, 7.159], [-9.304, 1.8, 7.19], [-0.007, 1.792, 7.188], [-6.242, 1.796, 7.201], [-7.763, -0.898, 7.22], [-4.657, 2.692, 7.657], [-3.092, -0.004, 7.647], [-9.329, 0.006, 7.75], [-10.868, 2.682, 7.731], [-6.211, 0.006, 7.764], [-1.54, 2.69, 7.782], [-7.783, 2.702, 7.811], [-4.647, 2.683, 9.535], [-3.089, -0.011, 9.522], [-9.353, 0.004, 9.65], [-0.002, 5.34, 9.634], [-6.182, 0.019, 9.743], [-7.803, 2.727, 9.83], [-1.536, 2.678, 9.805], [-4.577, -0.937, 10.157], [-3.153, 1.733, 10.183], [-6.179, 1.852, 10.253], [-7.799, -0.783, 10.334], [-1.567, 4.54, 10.28], [-10.815, -0.976, 10.335], [-9.391, 1.745, 10.36], [-4.682, 2.68, 12.104], [-3.017, -0.028, 12.207], [-10.864, -2.378, 12.48], [-7.943, 2.832, 12.726], [-5.718, 0.011, 12.686], [-1.794, 2.556, 12.673], [-8.757, 0.157, 12.649], [-4.837, 2.682, 14.561], [-2.324, -0.24, 14.621], [-10.341, -1.218, 14.685], [-7.701, 0.681, 15.0], [-10.342, 1.499, 15.038], [-7.632, -2.011, 15.235], [-5.092, -0.012, 15.236], [-2.076, 2.432, 15.219], [-0.806, 3.329, 17.251], [-0.829, 0.623, 17.333], [-9.058, 2.497, 17.313], [-8.988, -0.203, 17.383], [-3.645, 1.302, 17.192], [-3.442, 4.003, 17.405], [-6.176, -1.112, 17.35], [-6.433, 1.586, 17.478], [-10.373, -1.098, 19.655], [-10.419, 1.607, 19.667], [-7.678, 0.761, 19.723], [-7.634, -1.943, 19.63], [-2.298, -0.348, 19.596], [-2.104, 2.333, 19.612], [-4.866, 2.658, 19.719], [-5.068, -0.038, 19.684]]}, "structure_relaxed_in_r2scan": {"lattice_angstrom": [[0.0, 5.38, 0.0], [-10.871, -2.69, 0.0], [-1.797, -0.813, 36.747]], "species": ["Hf", "Rh", "Rh", "Hf", "Hf", "Rh", "Hf", "Rh", "Rh", "Rh", "Rh", "Rh", "Hf", "Hf", "Hf", "Hf", "N", "N", "N", "N", "N", "N", "N", "Al", "Al", "Al", "Al", "Al", "Al", "Al", "N", "N", "N", "N", "N", "N", "N", "Al", "Al", "Al", "Al", "Al", "Al", "Al", "N", "N", "N", "N", "N", "N", "N", "Al", "Al", "Al", "Al", "Al", "Al", "Al", "N", "N", "N", "N", "N", "N", "N", "Al", "Al", "Al", "Al", "Al", "Al", "Al", "N", "N", "N", "N", "N", "N", "N", "Al", "Al", "Al", "Al", "Al", "Al", "Al", "N", "N", "N", "N", "N", "N", "N", "Al", "Al", "Al", "Al", "Al", "Al", "Al", "N", "N", "N", "N", "N", "N", "N", "Al", "Al", "Al", "Al", "Al", "Al", "Al", "N", "N", "N", "N", "N", "N", "N", "Al", "Al", "Al", "Al", "Al", "Al", "Al", "N", "N", "N", "N", "N", "N", "N", "Al", "Al", "Al", "Al", "Al", "Al", "Al", "Rh", "Rh", "Rh", "Hf", "Hf", "Hf", "Rh", "Hf", "Hf", "Hf", "Hf", "Rh", "Rh", "Rh", "Rh", "Hf", "Rh", "Hf", "Rh", "Hf", "Rh", "Hf", "Rh", "Hf", "Rh", "Hf", "Rh", "Hf", "Rh", "Hf", "Rh"], "cartesian_positions_angstrom": [[-10.09, 1.483, -14.771], [-7.294, 0.739, -14.741], [-1.975, 4.401, -14.726], [-7.236, 3.388, -14.71], [-1.814, 1.732, -14.664], [-9.856, -1.198, -14.775], [-4.554, -0.173, -14.631], [-4.554, 2.52, -14.597], [-6.032, -0.949, -12.673], [-3.136, 0.794, -12.635], [-0.703, 2.774, -12.603], [-8.44, 2.602, -12.564], [-8.898, -0.058, -12.299], [-0.257, 0.089, -12.26], [-5.838, 1.658, -12.157], [-3.214, 3.559, -12.023], [-1.621, 2.71, -10.319], [-3.124, -0.134, -10.312], [-6.194, 0.109, -10.249], [-4.684, 2.66, -10.289], [-7.699, 2.697, -10.241], [-9.259, 0.006, -10.226], [-0.041, 0.008, -10.204], [-3.13, 1.68, -9.74], [-0.018, 1.85, -9.731], [-9.274, 1.832, -9.71], [-4.728, -0.892, -9.676], [-7.695, -0.892, -9.665], [-1.568, 4.456, -9.616], [-6.226, 1.82, -9.494], [-3.109, 1.768, -7.808], [-0.006, 1.81, -7.805], [-4.669, -0.906, -7.765], [-9.314, 1.809, -7.783], [-7.751, -0.892, -7.754], [-1.561, 4.474, -7.743], [-6.209, 1.802, -7.66], [-9.32, 0.013, -7.203], [-10.868, -2.677, -7.198], [-1.558, 2.672, -7.186], [-3.115, -0.008, -7.172], [-4.632, 2.69, -7.155], [-7.784, 2.705, -7.144], [-6.211, -0.013, -7.137], [-9.322, 0.003, -5.288], [-6.21, -0.005, -5.25], [-7.772, 2.694, -5.254], [-3.109, 0.0, -5.274], [-4.646, 2.69, -5.262], [-0.001, 0.004, -5.287], [-1.556, 2.684, -5.282], [0.001, 1.794, -4.686], [-7.773, -0.892, -4.675], [-9.325, 1.793, -4.682], [-4.655, -0.898, -4.671], [-6.211, 1.796, -4.68], [-1.551, 4.482, -4.69], [-3.101, 1.79, -4.674], [0.0, 1.793, -2.781], [-7.765, -0.897, -2.781], [-9.318, 1.793, -2.781], [-4.659, -0.897, -2.781], [-6.212, 1.793, -2.781], [-1.553, 4.483, -2.781], [-3.106, 1.793, -2.781], [-9.318, 0.0, -2.193], [-6.212, 0.0, -2.193], [-7.765, 2.69, -2.193], [-3.106, 0.0, -2.193], [-4.659, 2.69, -2.193], [0.0, 0.0, -2.193], [-1.553, 2.69, -2.193], [-9.318, 0.0, -0.294], [-6.212, 0.0, -0.294], [-7.765, 2.69, -0.294], [-3.106, 0.0, -0.294], [-4.659, 2.69, -0.294], [0.0, 0.0, -0.294], [-1.553, 2.69, -0.294], [0.0, 1.793, 0.294], [-7.765, -0.897, 0.294], [-9.318, 1.793, 0.294], [-4.659, -0.897, 0.294], [-6.212, 1.793, 0.294], [-1.553, 4.483, 0.294], [-3.106, 1.793, 0.294], [0.0, 1.793, 2.193], [-7.765, -0.897, 2.193], [-9.318, 1.793, 2.193], [-4.659, -0.897, 2.193], [-6.212, 1.793, 2.193], [-1.553, 4.483, 2.193], [-3.106, 1.793, 2.193], [-9.318, 0.0, 2.781], [-6.212, 0.0, 2.781], [-7.765, 2.69, 2.781], [-3.106, 0.0, 2.781], [-4.659, 2.69, 2.781], [0.0, 0.0, 2.781], [-1.553, 2.69, 2.781], [-9.315, -0.001, 4.689], [-6.221, 0.003, 4.679], [-7.764, 2.694, 4.679], [-3.103, -0.002, 4.681], [-4.664, 2.686, 4.686], [0.005, -0.001, 4.682], [-1.547, 2.686, 4.665], [-0.002, 1.793, 5.277], [-7.764, -0.901, 5.292], [-9.309, 1.795, 5.278], [-4.669, -0.891, 5.256], [-6.227, 1.79, 5.282], [-1.544, 4.471, 5.263], [-3.094, 1.799, 5.258], [-4.674, -0.885, 7.146], [-3.084, 1.805, 7.151], [-1.54, 4.46, 7.156], [-9.301, 1.796, 7.175], [-0.008, 1.791, 7.177], [-6.236, 1.792, 7.193], [-7.759, -0.902, 7.206], [-4.657, 2.69, 7.698], [-3.096, -0.003, 7.685], [-9.326, 0.002, 7.769], [-10.864, 2.679, 7.75], [-6.21, 0.003, 7.799], [-1.541, 2.687, 7.814], [-7.78, 2.697, 7.834], [-4.65, 2.686, 9.556], [-3.096, -0.006, 9.538], [-9.345, -0.001, 9.641], [0.007, 5.338, 9.622], [-6.188, 0.018, 9.741], [-7.794, 2.72, 9.803], [-1.536, 2.681, 9.789], [-4.586, -0.932, 10.21], [-3.149, 1.745, 10.228], [-6.181, 1.847, 10.293], [-7.8, -0.795, 10.363], [-1.558, 4.543, 10.283], [-10.81, -0.978, 10.356], [-9.376, 1.742, 10.36], [-4.72, 2.666, 12.182], [-3.004, -0.023, 12.2], [-10.857, -2.269, 12.549], [-8.023, 2.788, 12.78], [-5.728, -0.032, 12.766], [-1.748, 2.614, 12.689], [-8.684, 0.129, 12.738], [-4.775, 2.656, 14.605], [-2.459, -0.168, 14.601], [-10.382, -1.174, 14.747], [-7.689, 0.707, 15.11], [-10.276, 1.551, 15.101], [-7.65, -1.981, 15.265], [-5.153, -0.051, 15.316], [-2.046, 2.5, 15.254], [-0.807, 3.397, 17.284], [-0.804, 0.682, 17.416], [-9.054, 2.542, 17.362], [-8.992, -0.171, 17.464], [-3.62, 1.319, 17.183], [-3.449, 4.018, 17.487], [-6.165, -1.142, 17.424], [-6.437, 1.59, 17.546], [-10.386, -1.079, 19.698], [-10.395, 1.617, 19.701], [-7.679, 0.756, 19.755], [-7.68, -1.951, 19.73], [-2.321, -0.294, 19.627], [-2.074, 2.386, 19.627], [-4.84, 2.61, 19.735], [-5.113, -0.075, 19.79]]}}, {"contact_face": "(111)", "contact_strains_percent": [1.2, 1.2], "area_angstrom2": 75.2, "formula": "Al81Hf25N81Rh24", "electron_barrier_eV": 2.58, "hole_barrier_eV": 3.03, "interface_energy_J_per_m2": 1.75, "rough_electron_barrier_at_the_opposite_face_eV": 2.53, "k_mesh": [4, 4, 1], "largest_force_eV_per_angstrom": 0.08, "relaxation_settled": true, "thickest_mixed_layer_angstrom": 1.5, "contact_atoms": 49, "contact_atoms_over_3.6_angstrom_from_the_semiconductors": 31, "structure_from_the_learned_potential": {"lattice_angstrom": [[9.318, 0.0, 0.0], [-4.659, 8.069, 0.0], [-1.692, 2.077, 34.735]], "species": ["Rh", "Rh", "Rh", "Rh", "Hf", "Hf", "Hf", "Hf", "Rh", "Rh", "Rh", "Rh", "Hf", "Hf", "Hf", "Hf", "N", "N", "N", "N", "N", "N", "N", "N", "N", "Al", "Al", "Al", "Al", "Al", "Al", "Al", "Al", "Al", "N", "N", "N", "N", "N", "N", "N", "N", "N", "Al", "Al", "Al", "Al", "Al", "Al", "Al", "Al", "Al", "N", "N", "N", "N", "N", "N", "N", "N", "N", "Al", "Al", "Al", "Al", "Al", "Al", "Al", "Al", "Al", "N", "N", "N", "N", "N", "N", "N", "N", "N", "Al", "Al", "Al", "Al", "Al", "Al", "Al", "Al", "Al", "N", "N", "N", "N", "N", "N", "N", "N", "N", "Al", "Al", "Al", "Al", "Al", "Al", "Al", "Al", "Al", "N", "N", "N", "N", "N", "N", "N", "N", "N", "Al", "Al", "Al", "Al", "Al", "Al", "Al", "Al", "Al", "N", "N", "N", "N", "N", "N", "N", "N", "N", "Al", "Al", "Al", "Al", "Al", "Al", "Al", "Al", "Al", "N", "N", "N", "N", "N", "N", "N", "N", "N", "Al", "Al", "Al", "Al", "Al", "Al", "Al", "Al", "Al", "N", "N", "N", "N", "N", "N", "N", "N", "N", "Al", "Al", "Al", "Al", "Al", "Al", "Al", "Al", "Hf", "Al", "Rh", "Rh", "Rh", "Rh", "Hf", "Hf", "Hf", "Hf", "Rh", "Rh", "Rh", "Rh", "Hf", "Hf", "Hf", "Hf", "Rh", "Rh", "Rh", "Rh", "Hf", "Hf", "Hf", "Hf", "Rh", "Rh", "Rh", "Rh", "Hf", "Hf", "Hf", "Hf"], "cartesian_positions_angstrom": [[3.125, 5.21, -15.111], [5.437, 1.251, -14.798], [0.719, 1.289, -14.66], [-1.559, 5.241, -14.892], [-1.568, 7.91, -14.27], [7.757, 0.051, -13.76], [0.709, 3.896, -13.803], [5.523, 3.865, -13.812], [5.371, 6.588, -13.362], [0.841, 6.607, -13.356], [3.114, 2.648, -13.313], [-1.54, 3.032, -12.745], [3.118, 5.316, -12.397], [-1.56, 5.668, -11.969], [4.784, 0.948, -11.848], [1.412, 0.962, -11.85], [3.108, 0.07, -10.417], [3.107, 5.366, -10.325], [6.126, 0.061, -10.311], [0.084, 0.062, -10.312], [4.689, 2.585, -10.295], [1.52, 2.586, -10.297], [-0.118, 5.381, -10.276], [-2.991, 5.383, -10.273], [-1.554, 2.7, -10.259], [3.106, 7.232, -9.789], [1.482, 4.44, -9.776], [4.729, 4.439, -9.772], [0.006, 7.134, -9.63], [-3.112, 7.137, -9.632], [-0.071, 1.829, -9.597], [6.281, 1.829, -9.599], [3.105, 1.86, -9.589], [-1.554, 4.392, -9.522], [3.107, 7.184, -7.87], [1.538, 4.474, -7.858], [4.673, 4.474, -7.855], [-0.011, 7.174, -7.774], [-3.096, 7.175, -7.775], [3.105, 1.796, -7.745], [-0.012, 1.797, -7.733], [6.224, 1.796, -7.733], [-1.553, 4.465, -7.684], [3.105, 5.378, -7.252], [4.648, 8.063, -7.175], [1.564, 8.062, -7.176], [1.544, 2.703, -7.16], [4.667, 2.703, -7.16], [6.199, 5.374, -7.157], [0.013, 5.374, -7.156], [3.106, 0.002, -7.139], [7.764, 2.677, -7.094], [-0.004, -0.008, -5.288], [-1.553, 2.684, -5.236], [-3.115, 5.38, -5.277], [3.106, -0.001, -5.268], [1.552, 2.695, -5.279], [0.009, 5.38, -5.276], [6.215, -0.007, -5.289], [4.659, 2.695, -5.279], [3.106, 5.378, -5.333], [3.106, 7.163, -4.679], [6.207, 1.787, -4.666], [4.651, 4.487, -4.675], [-3.11, 7.171, -4.668], [0.004, 1.787, -4.666], [-1.553, 4.487, -4.668], [0.004, 7.171, -4.668], [3.106, 1.797, -4.67], [1.561, 4.487, -4.674], [3.106, 7.173, -2.781], [6.212, 1.793, -2.781], [4.659, 4.483, -2.781], [-3.106, 7.173, -2.781], [0.0, 1.793, -2.781], [-1.553, 4.483, -2.781], [0.0, 7.173, -2.781], [3.106, 1.793, -2.781], [1.553, 4.483, -2.781], [0.0, 0.0, -2.193], [-1.553, 2.69, -2.193], [-3.106, 5.38, -2.193], [3.106, 0.0, -2.193], [1.553, 2.69, -2.193], [0.0, 5.38, -2.193], [6.212, 0.0, -2.193], [4.659, 2.69, -2.193], [3.106, 5.38, -2.193], [0.0, 0.0, -0.294], [-1.553, 2.69, -0.294], [-3.106, 5.38, -0.294], [3.106, 0.0, -0.294], [1.553, 2.69, -0.294], [0.0, 5.38, -0.294], [6.212, 0.0, -0.294], [4.659, 2.69, -0.294], [3.106, 5.38, -0.294], [3.106, 7.173, 0.294], [6.212, 1.793, 0.294], [4.659, 4.483, 0.294], [-3.106, 7.173, 0.294], [0.0, 1.793, 0.294], [-1.553, 4.483, 0.294], [0.0, 7.173, 0.294], [3.106, 1.793, 0.294], [1.553, 4.483, 0.294], [3.106, 7.173, 2.193], [6.212, 1.793, 2.193], [4.659, 4.483, 2.193], [-3.106, 7.173, 2.193], [0.0, 1.793, 2.193], [-1.553, 4.483, 2.193], [0.0, 7.173, 2.193], [3.106, 1.793, 2.193], [1.553, 4.483, 2.193], [0.0, 0.0, 2.781], [-1.553, 2.69, 2.781], [-3.106, 5.38, 2.781], [3.106, 0.0, 2.781], [1.553, 2.69, 2.781], [0.0, 5.38, 2.781], [6.212, 0.0, 2.781], [4.659, 2.69, 2.781], [3.106, 5.38, 2.781], [0.0, -0.002, 4.69], [-1.557, 2.688, 4.697], [-3.107, 5.382, 4.69], [3.105, -0.0, 4.684], [1.554, 2.682, 4.695], [-0.006, 5.385, 4.694], [6.211, 0.008, 4.69], [4.665, 2.686, 4.69], [3.112, 5.383, 4.689], [3.101, 7.181, 5.263], [6.21, 1.792, 5.292], [4.664, 4.475, 5.262], [-3.103, 7.176, 5.264], [-0.007, 1.787, 5.262], [-1.561, 4.481, 5.262], [0.0, 7.188, 5.263], [3.119, 1.786, 5.263], [1.554, 4.484, 5.233], [1.554, 4.484, 7.132], [4.665, 4.473, 7.176], [3.099, 7.185, 7.178], [3.128, 1.781, 7.177], [-0.001, 7.199, 7.177], [-3.101, 7.177, 7.18], [-0.007, 1.784, 7.184], [-1.565, 4.484, 7.183], [6.21, 1.793, 7.232], [1.568, 2.685, 7.657], [0.004, 5.397, 7.659], [3.109, 5.382, 7.68], [4.662, 8.053, 7.747], [6.198, 5.392, 7.744], [-1.55, 2.694, 7.76], [-1.557, 8.068, 7.778], [1.551, 8.066, 7.801], [4.654, 2.693, 7.799], [1.579, 2.701, 9.546], [0.025, 5.397, 9.549], [3.087, 5.368, 9.578], [6.183, 5.376, 9.674], [4.64, 8.049, 9.679], [-1.521, 2.713, 9.717], [3.114, 0.004, 9.73], [1.547, 8.041, 9.761], [4.632, 2.702, 9.758], [1.543, 4.476, 10.067], [0.085, 1.778, 10.181], [-1.524, 4.572, 10.184], [6.204, 1.792, 10.369], [4.594, 4.513, 10.321], [3.098, 7.103, 10.319], [3.049, 1.818, 10.332], [-0.007, 7.109, 10.345], [-3.12, 7.161, 10.784], [-0.963, 3.04, 12.249], [1.388, 1.842, 12.545], [3.738, 5.749, 12.548], [-0.835, 5.674, 12.567], [6.197, 1.788, 12.867], [6.042, 4.451, 13.254], [8.433, 0.326, 13.237], [3.826, 0.432, 13.227], [1.509, 4.468, 13.28], [-3.156, 7.131, 14.189], [3.797, 3.067, 14.378], [1.42, 7.129, 14.324], [-0.854, 3.128, 14.649], [1.466, 1.752, 15.149], [-0.892, 5.812, 15.172], [6.141, 1.765, 15.397], [3.8, 5.789, 15.138], [3.765, 0.377, 15.938], [1.516, 4.458, 16.043], [8.484, 0.306, 15.95], [6.082, 4.49, 16.029], [-0.874, 3.237, 17.237], [-3.214, 7.16, 17.024], [3.795, 3.208, 17.089], [1.44, 7.142, 16.98], [1.498, 1.737, 17.832], [-0.978, 5.912, 18.176], [6.103, 2.136, 18.32], [3.803, 5.907, 18.115], [6.072, 4.669, 19.091], [8.326, 0.536, 18.827], [1.441, 4.626, 18.887], [3.856, 0.546, 18.833]]}, "structure_relaxed_in_r2scan": {"lattice_angstrom": [[9.318, 0.0, 0.0], [-4.659, 8.069, 0.0], [-1.77, 2.133, 34.772]], "species": ["Rh", "Rh", "Rh", "Rh", "Hf", "Hf", "Hf", "Hf", "Rh", "Rh", "Rh", "Rh", "Hf", "Hf", "Hf", "Hf", "N", "N", "N", "N", "N", "N", "N", "N", "N", "Al", "Al", "Al", "Al", "Al", "Al", "Al", "Al", "Al", "N", "N", "N", "N", "N", "N", "N", "N", "N", "Al", "Al", "Al", "Al", "Al", "Al", "Al", "Al", "Al", "N", "N", "N", "N", "N", "N", "N", "N", "N", "Al", "Al", "Al", "Al", "Al", "Al", "Al", "Al", "Al", "N", "N", "N", "N", "N", "N", "N", "N", "N", "Al", "Al", "Al", "Al", "Al", "Al", "Al", "Al", "Al", "N", "N", "N", "N", "N", "N", "N", "N", "N", "Al", "Al", "Al", "Al", "Al", "Al", "Al", "Al", "Al", "N", "N", "N", "N", "N", "N", "N", "N", "N", "Al", "Al", "Al", "Al", "Al", "Al", "Al", "Al", "Al", "N", "N", "N", "N", "N", "N", "N", "N", "N", "Al", "Al", "Al", "Al", "Al", "Al", "Al", "Al", "Al", "N", "N", "N", "N", "N", "N", "N", "N", "N", "Al", "Al", "Al", "Al", "Al", "Al", "Al", "Al", "Al", "N", "N", "N", "N", "N", "N", "N", "N", "N", "Al", "Al", "Al", "Al", "Al", "Al", "Al", "Al", "Hf", "Al", "Rh", "Rh", "Rh", "Rh", "Hf", "Hf", "Hf", "Hf", "Rh", "Rh", "Rh", "Rh", "Hf", "Hf", "Hf", "Hf", "Rh", "Rh", "Rh", "Rh", "Hf", "Hf", "Hf", "Hf", "Rh", "Rh", "Rh", "Rh", "Hf", "Hf", "Hf", "Hf"], "cartesian_positions_angstrom": [[3.115, 5.156, -15.128], [5.468, 1.339, -14.708], [0.775, 1.363, -14.674], [-1.55, 5.287, -14.968], [-1.565, 7.934, -14.329], [7.776, 0.085, -13.779], [0.715, 3.954, -13.886], [5.511, 3.926, -13.87], [5.358, 6.606, -13.382], [0.853, 6.626, -13.374], [3.109, 2.694, -13.288], [-1.534, 3.007, -12.926], [3.111, 5.343, -12.388], [-1.554, 5.629, -11.99], [4.829, 1.011, -11.869], [1.355, 1.033, -11.885], [3.112, 0.068, -10.378], [3.106, 5.371, -10.318], [6.131, 0.071, -10.285], [0.079, 0.072, -10.29], [4.694, 2.586, -10.256], [1.514, 2.589, -10.26], [-0.123, 5.381, -10.257], [-2.983, 5.382, -10.262], [-1.554, 2.7, -10.143], [3.106, 7.246, -9.798], [1.474, 4.441, -9.788], [4.738, 4.439, -9.788], [-0.006, 7.148, -9.652], [-3.098, 7.153, -9.661], [-0.064, 1.824, -9.572], [6.274, 1.824, -9.573], [3.103, 1.843, -9.598], [-1.553, 4.404, -9.51], [3.106, 7.185, -7.849], [1.539, 4.477, -7.838], [4.673, 4.477, -7.839], [-0.01, 7.175, -7.763], [-3.095, 7.176, -7.768], [3.105, 1.796, -7.728], [-0.005, 1.792, -7.692], [6.217, 1.792, -7.692], [-1.554, 4.476, -7.653], [3.106, 5.379, -7.262], [4.653, 8.058, -7.182], [1.56, 8.059, -7.18], [1.548, 2.705, -7.166], [4.663, 2.704, -7.167], [6.198, 5.381, -7.167], [0.014, 5.38, -7.166], [3.106, 0.001, -7.152], [7.764, 2.68, -7.108], [-0.003, -0.01, -5.277], [-1.553, 2.686, -5.229], [-3.116, 5.383, -5.268], [3.106, -0.0, -5.262], [1.555, 2.698, -5.268], [0.01, 5.382, -5.267], [6.215, -0.01, -5.276], [4.656, 2.698, -5.268], [3.106, 5.379, -5.323], [3.106, 7.163, -4.688], [6.208, 1.788, -4.679], [4.651, 4.488, -4.684], [-3.11, 7.172, -4.677], [0.004, 1.788, -4.679], [-1.553, 4.487, -4.682], [0.004, 7.172, -4.677], [3.106, 1.798, -4.68], [1.561, 4.488, -4.683], [3.106, 7.173, -2.781], [6.212, 1.793, -2.781], [4.659, 4.483, -2.781], [-3.106, 7.173, -2.781], [0.0, 1.793, -2.781], [-1.553, 4.483, -2.781], [0.0, 7.173, -2.781], [3.106, 1.793, -2.781], [1.553, 4.483, -2.781], [0.0, 0.0, -2.193], [-1.553, 2.69, -2.193], [-3.106, 5.38, -2.193], [3.106, 0.0, -2.193], [1.553, 2.69, -2.193], [0.0, 5.38, -2.193], [6.212, 0.0, -2.193], [4.659, 2.69, -2.193], [3.106, 5.38, -2.193], [0.0, 0.0, -0.294], [-1.553, 2.69, -0.294], [-3.106, 5.38, -0.294], [3.106, 0.0, -0.294], [1.553, 2.69, -0.294], [0.0, 5.38, -0.294], [6.212, 0.0, -0.294], [4.659, 2.69, -0.294], [3.106, 5.38, -0.294], [3.106, 7.173, 0.294], [6.212, 1.793, 0.294], [4.659, 4.483, 0.294], [-3.106, 7.173, 0.294], [0.0, 1.793, 0.294], [-1.553, 4.483, 0.294], [0.0, 7.173, 0.294], [3.106, 1.793, 0.294], [1.553, 4.483, 0.294], [3.106, 7.173, 2.193], [6.212, 1.793, 2.193], [4.659, 4.483, 2.193], [-3.106, 7.173, 2.193], [0.0, 1.793, 2.193], [-1.553, 4.483, 2.193], [0.0, 7.173, 2.193], [3.106, 1.793, 2.193], [1.553, 4.483, 2.193], [0.0, 0.0, 2.781], [-1.553, 2.69, 2.781], [-3.106, 5.38, 2.781], [3.106, 0.0, 2.781], [1.553, 2.69, 2.781], [0.0, 5.38, 2.781], [6.212, 0.0, 2.781], [4.659, 2.69, 2.781], [3.106, 5.38, 2.781], [0.003, -0.002, 4.682], [-1.554, 2.688, 4.689], [-3.105, 5.382, 4.682], [3.107, -0.0, 4.677], [1.556, 2.681, 4.682], [-0.005, 5.385, 4.681], [6.213, 0.007, 4.682], [4.666, 2.685, 4.682], [3.115, 5.384, 4.678], [3.104, 7.181, 5.27], [6.212, 1.792, 5.301], [4.666, 4.475, 5.27], [-3.1, 7.175, 5.273], [-0.003, 1.787, 5.272], [-1.559, 4.481, 5.271], [0.002, 7.186, 5.272], [3.119, 1.787, 5.273], [1.556, 4.484, 5.234], [1.556, 4.482, 7.109], [4.668, 4.471, 7.169], [3.103, 7.184, 7.171], [3.128, 1.782, 7.173], [0.003, 7.196, 7.171], [-3.098, 7.175, 7.179], [-0.003, 1.784, 7.18], [-1.56, 4.483, 7.177], [6.214, 1.792, 7.223], [1.571, 2.695, 7.691], [0.015, 5.391, 7.688], [3.104, 5.376, 7.702], [4.663, 8.052, 7.768], [6.201, 5.387, 7.766], [-1.547, 2.693, 7.785], [-1.55, 8.068, 7.797], [1.554, 8.064, 7.823], [4.657, 2.69, 7.824], [1.576, 2.714, 9.558], [0.034, 5.389, 9.552], [3.084, 5.364, 9.566], [6.188, 5.37, 9.678], [4.643, 8.048, 9.684], [-1.526, 2.707, 9.72], [3.123, 0.006, 9.731], [1.55, 8.042, 9.755], [4.636, 2.696, 9.755], [1.552, 4.485, 10.193], [0.086, 1.783, 10.194], [-1.514, 4.564, 10.199], [6.201, 1.785, 10.414], [4.587, 4.51, 10.333], [3.096, 7.09, 10.326], [3.044, 1.828, 10.349], [0.005, 7.096, 10.355], [-3.11, 7.158, 10.783], [-0.958, 3.029, 12.263], [1.381, 1.808, 12.55], [3.707, 5.713, 12.554], [-0.846, 5.65, 12.562], [6.241, 1.804, 12.914], [6.013, 4.427, 13.267], [8.403, 0.29, 13.229], [3.865, 0.441, 13.23], [1.484, 4.429, 13.269], [-3.215, 7.107, 14.189], [3.768, 3.053, 14.425], [1.407, 7.097, 14.323], [-0.859, 3.126, 14.673], [1.436, 1.722, 15.133], [-0.926, 5.793, 15.152], [6.102, 1.782, 15.501], [3.753, 5.759, 15.159], [3.74, 0.318, 15.966], [1.432, 4.505, 16.184], [8.417, 0.282, 15.984], [6.075, 4.503, 16.116], [-0.887, 3.236, 17.296], [-3.266, 7.146, 16.989], [3.687, 3.204, 17.151], [1.384, 7.172, 16.981], [1.437, 1.58, 17.762], [-1.029, 5.943, 18.051], [6.045, 2.285, 18.348], [3.728, 5.914, 18.022], [5.992, 4.759, 19.102], [8.231, 0.594, 18.825], [1.39, 4.665, 18.951], [3.819, 0.63, 18.837]]}}, {"contact_face": "(111)", "contact_strains_percent": [3.1, 3.1], "area_angstrom2": 58.5, "formula": "Al63Hf22N63Rh24", "electron_barrier_eV": 2.59, "hole_barrier_eV": 3.01, "interface_energy_J_per_m2": 1.98, "rough_electron_barrier_at_the_opposite_face_eV": 1.88, "k_mesh": [4, 4, 1], "largest_force_eV_per_angstrom": 0.089, "relaxation_settled": true, "thickest_mixed_layer_angstrom": 0.0, "contact_atoms": 46, "contact_atoms_over_3.6_angstrom_from_the_semiconductors": 31, "structure_from_the_learned_potential": {"lattice_angstrom": [[-1.553, 8.069, 0.0], [-6.212, -5.38, 0.0], [-1.195, -2.951, 36.745]], "species": ["Rh", "Rh", "Rh", "Hf", "Hf", "Hf", "Rh", "Rh", "Rh", "Hf", "Hf", "Hf", "Rh", "Hf", "N", "N", "N", "N", "N", "N", "N", "Al", "Al", "Al", "Al", "Al", "Al", "Al", "N", "N", "N", "N", "N", "N", "N", "Al", "Al", "Al", "Al", "Al", "Al", "Al", "N", "N", "N", "N", "N", "N", "N", "Al", "Al", "Al", "Al", "Al", "Al", "Al", "N", "N", "N", "N", "N", "N", "N", "Al", "Al", "Al", "Al", "Al", "Al", "Al", "N", "N", "N", "N", "N", "N", "N", "Al", "Al", "Al", "Al", "Al", "Al", "Al", "N", "N", "N", "N", "N", "N", "N", "Al", "Al", "Al", "Al", "Al", "Al", "Al", "N", "N", "N", "N", "N", "N", "N", "Al", "Al", "Al", "Al", "Al", "Al", "Al", "N", "N", "N", "N", "N", "N", "N", "Al", "Al", "Al", "Al", "Al", "Al", "Al", "N", "N", "N", "N", "N", "N", "N", "Al", "Al", "Al", "Al", "Al", "Al", "Al", "Rh", "Rh", "Rh", "Rh", "Rh", "Hf", "Hf", "Hf", "Rh", "Rh", "Rh", "Hf", "Hf", "Hf", "Rh", "Rh", "Rh", "Hf", "Hf", "Hf", "Rh", "Rh", "Rh", "Hf", "Hf", "Hf", "Rh", "Rh", "Rh", "Hf", "Hf", "Hf"], "cartesian_positions_angstrom": [[-3.666, 1.193, -15.482], [-5.148, -3.44, -15.431], [-2.126, 5.579, -15.331], [-0.982, 0.305, -14.558], [-5.774, -0.544, -14.463], [-4.083, 3.557, -14.237], [-6.432, 2.052, -13.764], [-1.154, 2.951, -13.601], [-3.126, -0.96, -13.4], [-4.749, -2.956, -12.591], [-2.308, 5.773, -12.534], [-4.812, 1.029, -11.974], [-3.257, 3.289, -11.855], [-1.602, 0.98, -11.722], [-3.01, 5.376, -10.4], [-6.143, 0.074, -10.4], [-4.653, -2.725, -10.401], [-3.106, 0.093, -10.29], [-0.153, 0.052, -10.308], [-4.7, 2.598, -10.266], [-1.548, 2.588, -10.162], [-4.63, 4.465, -9.775], [-1.468, 4.451, -9.741], [-4.641, -0.921, -9.729], [-6.344, 1.836, -9.672], [-1.608, -0.952, -9.631], [-6.151, -3.574, -9.583], [-3.15, 1.82, -9.483], [-4.644, 4.482, -7.864], [-4.655, -0.908, -7.838], [-1.528, 4.482, -7.839], [-6.244, 1.806, -7.803], [-1.574, -0.913, -7.777], [-6.183, -3.588, -7.739], [-3.12, 1.797, -7.668], [-6.207, 0.0, -7.192], [-3.092, 5.354, -7.188], [-4.626, -2.687, -7.168], [-4.691, 2.708, -7.156], [-1.535, 2.705, -7.15], [-0.02, -0.006, -7.143], [-3.122, -0.017, -7.14], [-4.647, -2.687, -5.29], [-6.208, 0.001, -5.304], [-3.111, -0.009, -5.271], [-4.673, 2.699, -5.281], [-0.008, -0.006, -5.273], [-1.546, 2.696, -5.275], [-3.102, 5.369, -5.302], [-6.207, -3.586, -4.67], [-1.548, 4.485, -4.67], [-4.663, -0.897, -4.665], [-6.215, 1.791, -4.667], [-1.558, -0.906, -4.667], [-3.108, 1.796, -4.677], [-4.656, 4.485, -4.664], [-6.212, -3.586, -2.781], [-1.553, 4.483, -2.781], [-4.659, -0.897, -2.781], [-6.212, 1.793, -2.781], [-1.553, -0.897, -2.781], [-3.106, 1.793, -2.781], [-4.659, 4.483, -2.781], [-4.659, -2.69, -2.193], [-6.212, 0.0, -2.193], [-3.106, 0.0, -2.193], [-4.659, 2.69, -2.193], [0.0, 0.0, -2.193], [-1.553, 2.69, -2.193], [-3.106, 5.38, -2.193], [-4.659, -2.69, -0.294], [-6.212, 0.0, -0.294], [-3.106, 0.0, -0.294], [-4.659, 2.69, -0.294], [0.0, 0.0, -0.294], [-1.553, 2.69, -0.294], [-3.106, 5.38, -0.294], [-6.212, -3.586, 0.294], [-1.553, 4.483, 0.294], [-4.659, -0.897, 0.294], [-6.212, 1.793, 0.294], [-1.553, -0.897, 0.294], [-3.106, 1.793, 0.294], [-4.659, 4.483, 0.294], [-6.212, -3.586, 2.193], [-1.553, 4.483, 2.193], [-4.659, -0.897, 2.193], [-6.212, 1.793, 2.193], [-1.553, -0.897, 2.193], [-3.106, 1.793, 2.193], [-4.659, 4.483, 2.193], [-4.659, -2.69, 2.781], [-6.212, 0.0, 2.781], [-3.106, 0.0, 2.781], [-4.659, 2.69, 2.781], [0.0, 0.0, 2.781], [-1.553, 2.69, 2.781], [-3.106, 5.38, 2.781], [-4.659, -2.69, 4.688], [-6.218, 0.001, 4.693], [-3.106, 0.0, 4.694], [-4.659, 2.69, 4.687], [0.001, 0.0, 4.687], [-1.548, 2.694, 4.693], [-3.104, 5.374, 4.693], [-6.209, -3.588, 5.263], [-1.553, 4.483, 5.274], [-4.666, -0.898, 5.255], [-6.212, 1.796, 5.262], [-1.548, -0.902, 5.254], [-3.103, 1.8, 5.255], [-4.662, 4.482, 5.262], [-1.548, -0.911, 7.168], [-3.095, 1.805, 7.169], [-4.672, -0.892, 7.169], [-6.206, -3.593, 7.18], [-4.668, 4.484, 7.178], [-6.207, 1.803, 7.177], [-1.552, 4.484, 7.222], [-3.104, 0.002, 7.68], [-1.536, 2.674, 7.745], [-1.555, 8.063, 7.748], [-4.663, -2.682, 7.749], [-4.651, 2.693, 7.747], [-3.129, 5.375, 7.744], [-6.204, 0.026, 7.743], [-3.104, 0.002, 9.577], [-4.663, -2.653, 9.67], [-0.03, -0.025, 9.668], [-4.626, 2.677, 9.666], [-1.51, 2.657, 9.693], [-3.158, 5.36, 9.692], [-6.202, 0.056, 9.69], [-1.552, 4.486, 10.136], [-3.084, 1.746, 10.247], [-1.61, -0.896, 10.248], [-4.627, -0.845, 10.241], [-6.133, -3.643, 10.337], [-4.742, 4.442, 10.343], [-6.205, 1.887, 10.339], [-1.424, 2.807, 12.072], [-6.391, 0.054, 12.09], [-3.064, 5.186, 12.097], [-3.104, -0.005, 12.398], [-6.189, 3.551, 12.611], [-3.785, 2.605, 13.165], [-2.021, 7.347, 13.134], [-5.057, -1.946, 13.102], [-4.388, 5.39, 14.35], [-5.586, 1.05, 14.403], [-0.992, 1.594, 14.378], [-1.538, 4.48, 14.564], [-3.102, -0.035, 15.037], [-6.206, 3.561, 15.285], [-5.353, -1.734, 15.824], [-2.083, 7.09, 15.87], [-3.546, 2.677, 15.944], [-3.973, 5.345, 16.849], [-5.597, 0.778, 16.961], [-0.972, 1.874, 16.914], [-1.546, 4.505, 17.499], [-2.893, 0.011, 17.836], [-5.851, 3.469, 18.031], [-4.888, -1.917, 18.62], [-1.809, 7.192, 18.624], [-3.403, 2.657, 18.732], [-3.827, 5.328, 19.558], [-5.336, 0.874, 19.723], [-0.586, 1.665, 19.661], [-1.175, 4.459, 20.3], [-2.787, -0.018, 20.512], [-5.901, 3.464, 20.771]]}, "structure_relaxed_in_r2scan": {"lattice_angstrom": [[-1.553, 8.069, 0.0], [-6.212, -5.38, 0.0], [-0.974, -2.969, 36.747]], "species": ["Rh", "Rh", "Rh", "Hf", "Hf", "Hf", "Rh", "Rh", "Rh", "Hf", "Hf", "Hf", "Rh", "Hf", "N", "N", "N", "N", "N", "N", "N", "Al", "Al", "Al", "Al", "Al", "Al", "Al", "N", "N", "N", "N", "N", "N", "N", "Al", "Al", "Al", "Al", "Al", "Al", "Al", "N", "N", "N", "N", "N", "N", "N", "Al", "Al", "Al", "Al", "Al", "Al", "Al", "N", "N", "N", "N", "N", "N", "N", "Al", "Al", "Al", "Al", "Al", "Al", "Al", "N", "N", "N", "N", "N", "N", "N", "Al", "Al", "Al", "Al", "Al", "Al", "Al", "N", "N", "N", "N", "N", "N", "N", "Al", "Al", "Al", "Al", "Al", "Al", "Al", "N", "N", "N", "N", "N", "N", "N", "Al", "Al", "Al", "Al", "Al", "Al", "Al", "N", "N", "N", "N", "N", "N", "N", "Al", "Al", "Al", "Al", "Al", "Al", "Al", "N", "N", "N", "N", "N", "N", "N", "Al", "Al", "Al", "Al", "Al", "Al", "Al", "Rh", "Rh", "Rh", "Rh", "Rh", "Hf", "Hf", "Hf", "Rh", "Rh", "Rh", "Hf", "Hf", "Hf", "Rh", "Rh", "Rh", "Hf", "Hf", "Hf", "Rh", "Rh", "Rh", "Hf", "Hf", "Hf", "Rh", "Rh", "Rh", "Hf", "Hf", "Hf"], "cartesian_positions_angstrom": [[-3.743, 1.193, -15.454], [-5.168, -3.512, -15.435], [-2.147, 5.589, -15.35], [-1.022, 0.303, -14.588], [-5.809, -0.556, -14.449], [-4.114, 3.513, -14.201], [-6.46, 2.002, -13.787], [-1.147, 2.875, -13.605], [-3.153, -0.923, -13.334], [-4.819, -2.964, -12.605], [-2.305, 5.81, -12.571], [-4.793, 1.072, -11.997], [-3.194, 3.278, -11.833], [-1.619, 0.955, -11.734], [-3.02, 5.363, -10.376], [-6.148, 0.085, -10.355], [-4.665, -2.718, -10.382], [-3.101, 0.089, -10.23], [-0.142, 0.056, -10.247], [-4.673, 2.619, -10.233], [-1.559, 2.599, -10.081], [-4.64, 4.479, -9.781], [-1.463, 4.462, -9.746], [-4.647, -0.914, -9.745], [-6.329, 1.847, -9.681], [-1.599, -0.96, -9.633], [-6.163, -3.568, -9.579], [-3.144, 1.812, -9.466], [-4.646, 4.487, -7.835], [-4.657, -0.907, -7.814], [-1.531, 4.492, -7.807], [-6.238, 1.808, -7.778], [-1.573, -0.915, -7.75], [-6.18, -3.587, -7.708], [-3.124, 1.795, -7.633], [-6.204, 0.005, -7.202], [-3.093, 5.356, -7.19], [-4.627, -2.684, -7.171], [-4.693, 2.712, -7.162], [-1.534, 2.708, -7.169], [-0.017, -0.006, -7.156], [-3.123, -0.021, -7.149], [-4.646, -2.685, -5.274], [-6.205, 0.003, -5.291], [-3.11, -0.01, -5.26], [-4.675, 2.701, -5.267], [-0.009, -0.005, -5.265], [-1.545, 2.698, -5.268], [-3.102, 5.369, -5.285], [-6.207, -3.585, -4.683], [-1.545, 4.485, -4.68], [-4.662, -0.896, -4.673], [-6.217, 1.792, -4.677], [-1.557, -0.906, -4.676], [-3.108, 1.798, -4.692], [-4.655, 4.486, -4.671], [-6.212, -3.586, -2.781], [-1.553, 4.483, -2.781], [-4.659, -0.897, -2.781], [-6.212, 1.793, -2.781], [-1.553, -0.897, -2.781], [-3.106, 1.793, -2.781], [-4.659, 4.483, -2.781], [-4.659, -2.69, -2.193], [-6.212, 0.0, -2.193], [-3.106, 0.0, -2.193], [-4.659, 2.69, -2.193], [0.0, 0.0, -2.193], [-1.553, 2.69, -2.193], [-3.106, 5.38, -2.193], [-4.659, -2.69, -0.294], [-6.212, 0.0, -0.294], [-3.106, 0.0, -0.294], [-4.659, 2.69, -0.294], [0.0, 0.0, -0.294], [-1.553, 2.69, -0.294], [-3.106, 5.38, -0.294], [-6.212, -3.586, 0.294], [-1.553, 4.483, 0.294], [-4.659, -0.897, 0.294], [-6.212, 1.793, 0.294], [-1.553, -0.897, 0.294], [-3.106, 1.793, 0.294], [-4.659, 4.483, 0.294], [-6.212, -3.586, 2.193], [-1.553, 4.483, 2.193], [-4.659, -0.897, 2.193], [-6.212, 1.793, 2.193], [-1.553, -0.897, 2.193], [-3.106, 1.793, 2.193], [-4.659, 4.483, 2.193], [-4.659, -2.69, 2.781], [-6.212, 0.0, 2.781], [-3.106, 0.0, 2.781], [-4.659, 2.69, 2.781], [0.0, 0.0, 2.781], [-1.553, 2.69, 2.781], [-3.106, 5.38, 2.781], [-4.662, -2.69, 4.676], [-6.221, 0.002, 4.682], [-3.109, 0.0, 4.681], [-4.662, 2.691, 4.676], [-0.002, 0.001, 4.676], [-1.551, 2.695, 4.682], [-3.107, 5.373, 4.681], [-6.213, -3.588, 5.276], [-1.556, 4.483, 5.291], [-4.67, -0.898, 5.265], [-6.214, 1.797, 5.274], [-1.551, -0.903, 5.264], [-3.106, 1.801, 5.264], [-4.665, 4.482, 5.275], [-1.553, -0.912, 7.156], [-3.1, 1.806, 7.156], [-4.679, -0.894, 7.157], [-6.212, -3.592, 7.174], [-4.672, 4.483, 7.172], [-6.213, 1.803, 7.17], [-1.558, 4.484, 7.216], [-3.111, 0.001, 7.702], [-1.544, 2.671, 7.776], [-1.563, 8.061, 7.775], [-4.667, -2.682, 7.777], [-4.655, 2.691, 7.775], [-3.137, 5.377, 7.777], [-6.207, 0.026, 7.772], [-3.11, 0.001, 9.558], [-4.666, -2.656, 9.67], [-0.037, -0.023, 9.665], [-4.631, 2.676, 9.664], [-1.522, 2.658, 9.691], [-3.159, 5.364, 9.693], [-6.204, 0.057, 9.684], [-1.553, 4.489, 10.152], [-3.095, 1.731, 10.281], [-1.625, -0.886, 10.282], [-4.623, -0.844, 10.274], [-6.135, -3.645, 10.369], [-4.752, 4.435, 10.383], [-6.209, 1.899, 10.376], [-1.417, 2.838, 12.092], [-6.441, 0.063, 12.117], [-3.053, 5.155, 12.133], [-3.122, 0.003, 12.487], [-6.224, 3.554, 12.615], [-3.815, 2.622, 13.186], [-2.059, 7.368, 13.164], [-5.099, -1.939, 13.108], [-4.454, 5.437, 14.344], [-5.576, 1.064, 14.428], [-0.997, 1.606, 14.415], [-1.553, 4.49, 14.598], [-3.098, -0.013, 15.082], [-6.209, 3.556, 15.314], [-5.357, -1.712, 15.854], [-2.062, 7.136, 15.914], [-3.517, 2.619, 15.981], [-3.972, 5.33, 16.797], [-5.582, 0.756, 16.997], [-0.925, 1.902, 16.954], [-1.6, 4.542, 17.5], [-2.837, -0.032, 17.868], [-5.759, 3.403, 18.044], [-4.804, -1.948, 18.646], [-1.751, 7.15, 18.646], [-3.316, 2.654, 18.741], [-3.822, 5.342, 19.525], [-5.172, 0.819, 19.737], [-0.386, 1.597, 19.705], [-1.026, 4.422, 20.247], [-2.645, -0.016, 20.519], [-5.753, 3.396, 20.846]]}}], "notes_on_the_results": {"notes": ["the search could add or remove atoms at the chemical potentials given, as if from a reservoir, and the interface energy includes what that gained; had the two crystals been their only source, with pure elements left over, the same cells would give 1.87 J/m², or less if those elements reacted in turn"]}, "run_times": ["structure search with the learned potential PET-MAD, 3 runs (172 to 211 atoms): 743 to 891 s each on 16 vCPUs (AMD EPYC).", "r²SCAN relaxation in our DFT code, 3 runs (172 to 211 atoms): 344 to 684 s each on 16 vCPUs (AMD EPYC, Intel Xeon).", "r²SCAN single point in our DFT code (173 atoms): 1,553 s on 16 vCPUs (AMD EPYC).", "r²SCAN single point in our DFT code, 2 runs (172 to 211 atoms): 224 to 246 s each on 16 vCPUs (AMD EPYC)."]}